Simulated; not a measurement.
{"formula": "Sr2Ag2SeSF2", "space_group": "P4mm", "property": "electric field gradients and quadrupole couplings", "method": {"name": "r²SCAN", "program": "dft", "known_error": "In our tests on 74 crystals, 83 quadrupole couplings of various elements lay typically 10% from the measured ones, and within 25% four times in five, though small ones can be far off."}, "notes": ["The gradients are for atoms at rest. Vzz is the tensor's principal value of largest size. A coupling is the size of eQVzz/h, for the isotope's tabulated quadrupole moment Q (Stone, IAEA, INDC(NDS)-0833, 2021). A site's number counts its element's sites in the structure's order.", "The remaining notes are on the crystal's structure and ground state.", "r²SCAN puts Cu's and Ag's filled d levels too high, so such a compound's gap is typically 0.6 to 1.1 eV too narrow, and can close."], "caution": "Some of these results are doubtful; see the notes after them.", "structure": {"cell": {"a": 4.113, "c": 9.226}, "sites": [["Ag", "2c", 0.5, 0, 0], ["Sr", "1a", 0, 0, 0.3355], ["Sr", "1b", 0.5, 0.5, 0.6381], ["Se", "1a", 0, 0, 0.7975], ["S", "1b", 0.5, 0.5, 0.1881], ["F", "2c", 0.5, 0, 0.4876]], "relaxed_in": "r²SCAN", "starting_structure": "a calculated one from the Open Quantum Materials Database"}, "values": {"sites": {"Ag": {"Vzz_1e21_V_per_m2": -1.58, "asymmetry": 0.96}, "Sr1": {"Vzz_1e21_V_per_m2": 2.69, "asymmetry": 0.0, "isotope": "87Sr", "quadrupole_coupling_size_MHz": 19.8, "highest_NQR_line_MHz": 3.3}, "Sr2": {"Vzz_1e21_V_per_m2": 2.49, "asymmetry": 0.0, "isotope": "87Sr", "quadrupole_coupling_size_MHz": 18.4, "highest_NQR_line_MHz": 3.06}, "Se": {"Vzz_1e21_V_per_m2": 10.9, "asymmetry": 0.0}, "S": {"Vzz_1e21_V_per_m2": 2.76, "asymmetry": 0.0, "Vzz_axis": "along c", "isotope": "33S", "quadrupole_coupling_size_MHz": 4.63, "highest_NQR_line_MHz": 2.31}, "F": {"Vzz_1e21_V_per_m2": 0.4, "asymmetry": 0.58}}}, "ground_state": {"method": "r²SCAN", "program": "dft", "energy_above_hull_meV_per_atom": 1, "magnetic_order": "none"}, "notes_on_the_results": {"notes": ["By Löwdin's projections, S's p orbital along the axis of Vzz holds 1.61 electrons, and the two across it 1.65 each on average. These counts move charge from anions to cations, so they compare only between sites with like neighbours, and to about 0.03 electron. In our tests an imbalance of under 0.2 electron followed the gradient poorly.", "Where the asymmetry is near 1, Vzz's sign and axis say little."]}, "run_times": {"this_property": ["r²SCAN single point with electric field gradients (8 atoms, 256 k-points): 11 s on 4 vCPUs (AMD EPYC).", "r²SCAN single point (8 atoms, 256 k-points): 14 s on 4 vCPUs (AMD EPYC).", "Together these used 1.7 vCPU-minutes."]}}